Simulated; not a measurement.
{"material": "A free film of θ (C2/m) Al2O3 with (001) faces, 6 layers of cations thick, in a 2×1 cell, at its crystal's own lattice, with 1 × (O added as a peroxide) on each face of the cell", "series": ["A free film of θ (C2/m) Al2O3 with (001) faces, 6 layers of cations thick, in a 2×1 cell, at its crystal's own lattice, with both faces ended alike. What changes is the ending."], "method": "Plane-wave PAW DFT in VASP 6.6.1, with static nuclei and a 600 eV cutoff, on a neutral periodic film of Al24O38 with 14 Å of vacuum and a dipole correction. It was cut from the crystal's r²SCAN+rVV10 structure (indexed on a cell of 11.771, 2.904 and 5.610 Å at 90.0°, 104.0° and 90.0°), with a face of 5.807 × 6.062 Å at 76.1°. Energies are on a 2×2 k-mesh that is shifted off Γ. Levels are on a 2×2 one with Γ, which can miss a band's edge, and so are HSE06's energies, as differences from r²SCAN+rVV10's. One-shot HSE06 is HSE06's energy and levels on r²SCAN+rVV10's orbitals, without self-consistency. There is no vibrational energy, substrate or electrode. The learned potential PET-MAD, with an electrostatic term of ours, relaxed 492 arrangements of a face on 2 cuts of the crystal, with the inside held, and then 46 whole films. With its steps, r²SCAN+rVV10 relaxed 1 structure. No larger cell was searched, and no other phase unless the film fell into it. Its cations were cut only as they can be in the face's smallest cell. Every atom was free, with no symmetry. The other functionals' values are single points on that structure and on its crystal's. By our own marks, a film keeps its phase if at most a twentieth of its middle layers' bonds break, as few are new, and as vectors they lie within 0.35 Å of the crystal's on average. A bond that moves by over 1.2 Å counts as broken.", "known_errors": ["We have no measured energy for this sort of ending.", "The crystals' ionisation energies in HSE06, one-shot or self-consistent, against 9 from photoemission on oxides and GaN: 7% off on average (our mark is 10%), and 3 are too large in size; the changes between them are 71% off (mark 50%), and 24 of 27 go the right way. This missed our marks.", "A search with twice the effort, from another seed, found a lower form, by over 0.02 J/m², in 3 of 34 films with an ending or moved ions that keep their phase. The largest gain was 0.09 J/m², or 8% of their mean surface energy.", "The records give the forms so found, but a film with no such start may have missed as much.", "In PBEsol, Quantum ESPRESSO's energies for each area differ from VASP's by 1.1% on average, in 82 of our bare films.", "On average over the 27 of our bare Al2O3 films that had both, one-shot HSE06 differs from self-consistent HSE06 by 0.2% in the energy for each area, +0.06 eV (+0.8%) in the ionisation energy and -0.01 eV (-0.2%) in the gap."], "thickness_at_the_crystal's_density_nm": 1.63, "r²SCAN+rVV10_phase": "Of the 52 bonds that its middle has as cut, it has broken 0, and it has made 0 new. As vectors they lie 0.02 Å from the crystal's. The coordination there is 4.9. So it keeps its phase.", "energies": {"about": "The film's energy over that of its crystal and the gases, for the area of its two faces, so it's their mean. The cell takes up 1 O2, as free molecules at 0 K.", "surface_energy_J_per_m2": {"r²SCAN+rVV10": 1.994, "r²SCAN": 1.842, "PBEsol": 1.605, "LDA": 1.682, "one-shot HSE06": 1.767, "spread_as_percent_of_the_main_value": 20}, "the_compound's_usual_phase": "α (corundum, R-3c)", "the_film's_energy_over_that_phase's_crystal_and_the_gases_meV_per_cation": {"r²SCAN+rVV10": 431.4, "r²SCAN": 382.0, "PBEsol": 380.0, "LDA": 426.9, "one-shot HSE06": 359.3}, "its_own_crystal's_part_of_that_meV_per_cation": {"r²SCAN+rVV10": 76.9, "r²SCAN": 54.6, "PBEsol": 94.7, "LDA": 127.8, "one-shot HSE06": 45.1}, "coverage": "2.93 × (O added as a peroxide) per nm²", "energy_of_the_change_from_the_bare_film_eV": {"for": "each (O added as a peroxide)", "r²SCAN+rVV10": 0.064, "r²SCAN": 0.199, "PBEsol": -0.224, "LDA": -0.476, "one-shot HSE06": 0.347, "methods_agree_on_the_sign": "no"}}, "r²SCAN+rVV10_stress": {"about": "The film's stress beyond its crystal's, as the mean of its two faces. It's positive where a face would shrink, and x is along the cell's first axis.", "surface_stress_N_per_m": {"xx": 4.48, "yy": 4.47, "xy": -0.14}}, "levels_eV": {"the_top's_vacuum_over_the_bottom's": {"r²SCAN+rVV10": 0.0, "r²SCAN": 0.0, "PBEsol": 0.0, "LDA": 0.0}, "about_the_edges": "Against the vacuum beside each face. The film's own edges are its last filled and first empty levels, wherever in the film they lie. The crystal's edges are those of the bulk, placed by the mean potential at the middle layers' cations, so they leave out surface states and confinement.", "the_film's_own_edges": {"r²SCAN+rVV10": {"top": {"ionisation_energy": 6.88, "electron_affinity": 3.2}, "bottom": {"ionisation_energy": 6.88, "electron_affinity": 3.2}, "gap": 3.68}, "one-shot HSE06": {"top": {"ionisation_energy": 7.75, "electron_affinity": 2.6}, "bottom": {"ionisation_energy": 7.75, "electron_affinity": 2.6}, "gap": 5.15}}, "the_crystal's_edges": {"r²SCAN+rVV10": {"top": {"ionisation_energy": 7.6, "electron_affinity": 2.03}, "bottom": {"ionisation_energy": 7.6, "electron_affinity": 2.03}, "gap": 5.56}, "one-shot HSE06": {"top": {"ionisation_energy": 8.44, "electron_affinity": 1.87}, "bottom": {"ionisation_energy": 8.44, "electron_affinity": 1.87}, "gap": 6.57}}, "change_in_the_crystal's_ionisation_energy_from_the_bare_film_as_the_faces'_mean": {"r²SCAN+rVV10": -0.87, "one-shot HSE06": -0.88, "methods_agree_on_the_sign": "yes"}, "a_triplet's_energy_over_this_state_in_r²SCAN+rVV10": "about 3.7. "}, "r²SCAN+rVV10_structure": {"about": "Coordinations are Hoppe's effective ones, with their weighted bond lengths. An anion's charge is Bader's, with its hydrogens'. A face's anions are those down to 1.2 Å under its outer layer of cations.", "space_group_within_0.05_A": "P-1", "its_cut_leaves_two_like_faces": true, "the_crystal": {"coordination": 4.9, "bond_A": 1.85, "bader_charge_e": 2.5, "anions": ["8 O on 3 cations at 1.81 Å, -1.66 e", "4 O on 4 cations at 1.93 Å, -1.68 e"]}, "layers_of_cations_from_the_top": {"coordination": [4.7, 4.9, 4.9, 4.9, 4.9, 4.7], "bond_A": [1.874, 1.85, 1.849, 1.849, 1.85, 1.874], "bader_charge_e": [2.5, 2.5, 2.5, 2.5, 2.5, 2.5]}, "spacings_between_them_A": [2.646, 2.838, 2.6, 2.838, 2.646], "their_changes_from_the_crystal's_percent": [1.6, 0.0, -0.2, 0.0, 1.6], "each_face's_anions_and_any_foreign_ones_inside": {"top": ["1 O on 2 cations at 1.78 Å, -1.61 e", "2 O on 3 cations at 1.86 Å, -1.65 e", "2 O on 4 cations at 1.91 Å, -1.68 e", "2 O of a peroxide on 2 cations at 1.93 Å, -0.86 e"], "bottom": ["1 O on 2 cations at 1.79 Å, -1.61 e", "2 O on 3 cations at 1.86 Å, -1.65 e", "2 O on 4 cations at 1.91 Å, -1.68 e", "2 O of a peroxide on 2 cations at 1.93 Å, -0.86 e"]}, "cell_A": [[5.807, 0.0, 0.0], [1.452, 5.886, 0.0], [0.0, 0.0, 29.9]], "fractional_positions": {"O": "0.4500 0.2055 0.7652; 0.5082 0.9598 0.7544; 0.0000 0.9759 0.7509; 0.8686 0.5317 0.7392; 0.3606 0.5752 0.7328; 0.2075 0.1831 0.6909; 0.7009 0.1840 0.6904; 0.5473 0.8330 0.6729; 0.0395 0.8340 0.6707; 0.8855 0.4616 0.6388; 0.3851 0.4618 0.6382; 0.2292 0.0867 0.6102; 0.7285 0.0878 0.6099; 0.5790 0.6863 0.5718; 0.0786 0.6866 0.5712; 0.9208 0.3200 0.5443; 0.4201 0.3199 0.5442; 0.7648 0.9410 0.5118; 0.2651 0.9409 0.5117; 0.5990 0.6036 0.4883; 0.0993 0.6036 0.4882; 0.4440 0.2248 0.4558; 0.9433 0.2246 0.4557; 0.7855 0.8581 0.4288; 0.2851 0.8585 0.4282; 0.1358 0.4571 0.3901; 0.6352 0.4583 0.3898; 0.4792 0.0832 0.3618; 0.9788 0.0834 0.3612; 0.8249 0.7110 0.3293; 0.3171 0.7121 0.3271; 0.1635 0.3611 0.3096; 0.6569 0.3620 0.3091; 0.5041 0.9699 0.2672; 0.9960 0.0134 0.2608; 0.8642 0.5690 0.2491; 0.3561 0.5854 0.2456; 0.4145 0.3396 0.2348", "Al": "0.6450 0.3754 0.7358; 0.1723 0.3800 0.7357; 0.2636 0.8817 0.7182; 0.7907 0.8771 0.7178; 0.9626 0.1477 0.6480; 0.4649 0.1458 0.6479; 0.5953 0.6224 0.6294; 0.0957 0.6198 0.6283; 0.2107 0.1592 0.5534; 0.7103 0.1601 0.5532; 0.3427 0.6319 0.5336; 0.8420 0.6324 0.5336; 0.0222 0.9122 0.4664; 0.5214 0.9128 0.4664; 0.1538 0.3845 0.4467; 0.6534 0.3854 0.4466; 0.7686 0.9251 0.3717; 0.2690 0.9228 0.3706; 0.3994 0.3993 0.3521; 0.9017 0.3973 0.3520; 0.0736 0.6679 0.2822; 0.6007 0.6634 0.2818; 0.6924 0.1652 0.2643; 0.2196 0.1697 0.2642"}}, "notes_on_the_results": {"doubts": ["The bare film that its change counts from lies on another cut of the crystal, so that change includes rearranging the film from one cut to the other."]}, "run_times": ["a crystal's r²SCAN+rVV10 relaxation in VASP, with steps from PET-MAD (10 atoms): 394 s on 16 vCPUs (Intel Xeon).", "a search of the faces with the learned potential PET-MAD, 7 runs (30 to 62 atoms): 96 to 349 s each on 16 vCPUs (AMD EPYC, Intel Xeon).", "a film's r²SCAN+rVV10 relaxation in VASP, with steps from PET-MAD, 7 runs (30 to 62 atoms): 283 to 858 s each on 16 vCPUs (AMD EPYC, Intel Xeon).", "relaxations with the learned potential PET-MAD, 5 runs (30 to 62 atoms): 21 to 42 s each on 8 vCPUs (AMD EPYC, Intel Xeon).", "a film's single points in VASP, in r²SCAN+rVV10, r²SCAN, PBEsol and the LDA, with Bader's charges by critic2, 2 runs (30 to 62 atoms): 188 to 807 s each on 16 vCPUs (AMD EPYC, Intel Xeon).", "a film's r²SCAN+rVV10 single point in VASP, as a triplet (62 atoms): 2,020 s on 16 vCPUs (AMD EPYC).", "a film's one-shot HSE06 single point in VASP, after one in r²SCAN+rVV10, 2 runs (30 to 62 atoms): 105 to 577 s each on 16 vCPUs (AMD EPYC).", "a crystal's single points in VASP, in r²SCAN+rVV10, r²SCAN, PBEsol and the LDA, with Bader's charges by critic2, 2 runs (10 to 20 atoms): 132 to 176 s each on 16 vCPUs (AMD EPYC).", "a crystal's one-shot HSE06 single point in VASP, after one in r²SCAN+rVV10 (20 atoms): 112 s on 16 vCPUs (Intel Xeon).", "a crystal's one-shot HSE06 single point in VASP, after one in r²SCAN+rVV10, 3 runs (10 atoms): 70 to 212 s each on 8 vCPUs (AMD EPYC).", "a crystal's r²SCAN+rVV10 relaxation in VASP, with steps from PET-MAD (10 atoms): 409 s on 8 vCPUs (AMD EPYC).", "a crystal's single points in VASP, in r²SCAN+rVV10, r²SCAN, PBEsol and the LDA, with Bader's charges by critic2, 2 runs (10 atoms): 143 to 185 s each on 8 vCPUs (AMD EPYC).", "a film's HSE06 single point in VASP, after one in r²SCAN+rVV10 (30 atoms): 466 s on 32 vCPUs (AMD EPYC).", "a crystal's HSE06 single point in VASP, after one in r²SCAN+rVV10 (10 atoms): 370 s on 16 vCPUs (AMD EPYC).", "a molecule's r²SCAN+rVV10 relaxation in VASP, with steps from PET-MAD, and its single points in the other functionals (2 atoms): 832 s on 16 vCPUs (AMD EPYC)."]}